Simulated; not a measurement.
{"formula": "Na2Tm2US6", "space_group": "C2/m", "property": "Bader charges", "method": {"name": "r²SCAN, with Bader's analysis of the density", "program": "our DFT code", "known_error": "In our tests on ten compounds of lanthanides with 4f in the core, our DFT code's charge on the lanthanide was 0.03 to 0.08 e higher than VASP's, and no other element's differed by more."}, "notes": ["A Bader charge is not an oxidation state: in a salt it's usually smaller, and in an alloy it also counts how the atoms share the space.", "Our own script averages the atoms' charges, and gives any maximum of the density on a bond between two like atoms of a non-metal or metalloid to those atoms.", "The values leave out spin–orbit coupling.", "The remaining notes are on the crystal's structure and ground state.", "Tm is calculated as trivalent, with its 4f electrons held in the core, so their moment and levels are left out. Its PAW file is pslibrary's, regenerated with an added f projector that was set by agreement with VASP.", "A partly filled 5f shell has several states in r²SCAN, and a calculation can end in one that is up to 0.1 eV per atom above the lowest, with another gap and another ranking of the magnetic orders.", "The ground state's moments on uranium are the spins alone, without the orbital moments that spin–orbit coupling brings. The real moments on uranium, and their order, may be quite different, or they may vanish.", "r²SCAN puts the filled 5f levels of uranium too high and the empty ones too low, so the real gap may be much wider than r²SCAN's.", "r²SCAN can choose the wrong magnetic order, or give one to a crystal that really has none."], "caution": "The crystal's structure or ground state is in some doubt; see the notes after the results.", "values": {"mean_charges_e": {"Na": 0.87, "Tm": 1.98, "U": 2.14, "S": -1.31}, "mean_basin_volumes_Å3": {"Na": 9.6, "Tm": 14.4, "U": 19.5, "S": 33.3}}, "structure": {"cell": {"a": 6.829, "b": 11.879, "c": 7.018, "beta": 108.89}, "sites": [["Na", "4g", 0, 0.1685, 0], ["Tm", "4h", 0, 0.3337, 0.5], ["U", "2c", 0, 0, 0.5], ["S", "4i", 0.2579, 0, 0.2797], ["S", "8j", 0.2383, 0.1695, 0.7205]], "relaxed_in": "r²SCAN", "starting_structure": "a calculated one from the Alexandria database"}, "ground_state": {"method": "r²SCAN", "program": "our DFT code", "energy_above_hull_meV_per_atom": 25, "magnetic_order_without_4f_moments": "antiferromagnetic", "kind_of_order_is_decided_in_this_method": false}, "notes_on_the_results": {"notes": ["The remaining notes are on the crystal's structure and ground state.", "The magnetic order is undecided, since the lowest states are too close to rank with confidence.", "The gap depends on the order: in r²SCAN and on the same k-points, another state, with a net moment of 2.0 μB per formula unit, has a gap that is 0.11 eV narrower.", "In its magnetic order, a distortion strains the crystal by up to 0.3%, which is averaged out in the structure that is given."]}, "run_times": {"this_property": ["Our DFT code, r²SCAN single point with Bader charges (22 atoms, 90 k-points, spin-polarised): 3.7 min on 16 vCPUs (AMD EPYC)."]}}